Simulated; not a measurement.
{"formula": "SrVO3", "space_group": "Pm-3m", "property": "band gap", "method": {"name": "HSE06, without phonons or spin–orbit coupling", "program": "dft", "known_error": "In our tests on seven magnetic oxides of Ti or V, HSE06's gap was 0.9 to 2.2 eV wider than the measured one."}, "notes": ["The least direct gap is taken within one spin.", "HSE06 can hold up moments and open a false gap in a compound that is really a metal, as many with one d electron or a mixed valence are.", "The remaining notes are on the crystal's structure and ground state.", "A real form can lie above another if it is made at high pressure or temperature. DFT can also misrank two forms, as r²SCAN puts rutile above anatase, and hcp Co above bcc.", "r²SCAN+U can choose the wrong magnetic order, or give one to a crystal that really has none.", "A U can give moments to a compound with one d electron that really has none, as it does the metal SrVO₃, and VO₂, whose ions really pair."], "caution": "Some of these results are doubtful; see the notes after them.", "structure": {"cell": {"a": 3.844}, "sites": [["Sr", "1a", 0, 0, 0], ["V", "1b", 0.5, 0.5, 0.5], ["O", "3c", 0, 0.5, 0.5]], "relaxed_in": "r²SCAN+U (U = 1 eV on V)", "starting_structure": "a measured one from the Crystallography Open Database"}, "values": {"band_gap_eV": 0.22, "gap_type": "indirect", "valence_top_at": "R", "conduction_bottom_at": "Γ", "least_direct_gap_eV": 2.26, "least_direct_gap_at": "Γ", "sizes_of_the_largest_moments_within_atomic_spheres_μB": {"V": 0.8}}, "ground_state": {"method": "r²SCAN+U", "program": "dft", "energy_above_hull_meV_per_atom": 12, "band_gap_eV": 0.0, "magnetic_order": "ferromagnetic"}, "notes_on_the_results": {"notes": ["Both edges belong to the majority spin.", "HSE06's state is the lower of two that were found with the d or f orbitals filled differently, by 92 meV per atom.", "The remaining notes are on the crystal's structure and ground state.", "The crystal lies 12 meV per atom above another structure of this formula, one built by analogy with a form of CaVO₃, in space group Cmmm.", "The V ions lie on a symmetry axis and, by a rough count from the net moment, may have their d level partly filled, and no run started from a Jahn–Teller distortion that alternates from ion to ion. So r²SCAN+U could have missed a gap that needs such a distortion, or an order of the orbitals or charges.", "The crystal comes out as a metal with its U, which suits insulators: a U favours moments, and an order of charges or orbitals that would open a gap can be missed."]}, "run_times": {"this_property": ["HSE06 single point, 2 runs (5 atoms, 256 k-points, spin-polarised): 11 s each on 16 vCPUs (AMD EPYC).", "PBEsol+U single point, 4 runs (5 atoms, 54 k-points, spin-polarised): 1 to 2 s each on 4 vCPUs, summing to 7 s.", "PBEsol+U search for the lowest filling of the orbitals (5 atoms, 54 k-points, spin-polarised, light settings): 11 s on 4 vCPUs (AMD EPYC).", "HSE06 single point with band energies (5 atoms, 256 k-points, bands at 9 k-points, spin-polarised): 52 s on 16 vCPUs (Intel Xeon).", "Together these used 21 vCPU-minutes."]}}